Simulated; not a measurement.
{"formula": "InBr2F", "space_group": "Immm", "property": "relaxed structure and formation energy", "method": {"name": "r²SCAN+rVV10", "program": "dft", "known_error": "On layered crystals in our tests, it missed measured formation enthalpies by 0.08 eV per atom and volumes by 1.9% on average. Its competing phases and elements may have used any of our builds. Put on one zero, their energies agreed within 0.13 meV per atom in nine of ten, but about one magnetic run in fifty ended in another state."}, "notes": ["A learned potential took the relaxation's first steps, and DFT finished it. No distortion of lower symmetry was looked for, except any that an order of spins or orbitals brings, so the crystal may be unstable against one.", "The hull is built from a list of measured and predicted phases of these elements, in the same method. Most of those were relaxed by a learned potential and then loosely by DFT, which in a few left the potential's cell as it was.", "The formation energy is relative to fcc In, solid Br₂ and F₂ molecules.", "Our list of phases has no other structure of this formula, so none was compared.", "The gap of a halide in r²SCAN+rVV10 is typically 25 to 35% too narrow, by our tests."], "values": {"formation_energy_eV_per_atom": -1.61, "energy_above_hull_meV_per_atom": 8, "cohesive_energy_eV_per_atom": 3.23, "band_gap_eV": 3.01, "gap_is_direct": false, "least_direct_gap_eV": 3.2, "density_g_per_cm3": 4.81, "volume_Å3_per_atom": 25.36, "magnetic_order": "none", "dimensions_of_bonding": 2, "is_polar": false, "nearest_neighbours_Å": {"In–F": 2.1, "In–Br": 2.66}, "neighbours": {"In": "2 F at 2.10 Å (180° apart) and 4 Br at 2.66 Å [InF₂Br₄ octahedron]", "Br": "2 In at 2.66 Å (91° apart)", "F": "2 In at 2.10 Å (180° apart)"}, "shortest_distances_of_other_pairs_Å": {"In–In": 3.81}, "lowest_mixture_of_other_formulas": [{"formula": "InBr3", "space_group": "C2/m", "share_of_atoms": 0.667, "formation_energy_eV_per_atom": -1.007, "structure_is_from": "the Materials Project"}, {"formula": "InF3", "space_group": "Pnma", "share_of_atoms": 0.333, "formation_energy_eV_per_atom": -2.841, "structure_is_by_analogy": true}], "energy_above_that_mixture_meV_per_atom": 8}, "structure": {"cell": {"a": 3.812, "b": 4.205, "c": 12.656}, "sites": [["In", "2a", 0, 0, 0], ["Br", "4j", 0.5, 0, 0.1469], ["F", "2d", 0.5, 0, 0.5]], "relaxed_in": "r²SCAN+rVV10", "before_relaxation": {"source": "a calculated one from the Alexandria database", "space_group": "Immm", "cell": {"a": 3.869, "b": 4.299, "c": 14.242}, "sites": [["In", "2a", 0, 0, 0], ["Br", "4j", 0.5, 0, 0.1319], ["F", "2d", 0.5, 0, 0.5]]}}, "notes_on_the_results": {"notes": ["Through its 4 Br and 2 F, In shares edges with 2 In, and corners with 2 In (In–F–In 180°).", "The strongest bonds, judged by their lengths, form layers, and the shortest contact between those is Br–Br at 3.86 Å.", "The InF₃ in the mixture lies 9 meV per atom below a measured form, which is in space group R-3c (COD 1535574).", "No moments survive from a start with parallel spins.", "The band gap is indirect, from a point near k = (0.24, 0, 1) to Γ. The least direct gap lies at Γ. Here k is in the reciprocal axes of the conventional cell."]}, "run_times": {"relaxation_and_ground_state": ["The learned potential PET-MAD, first guess at the structure, which DFT may not use (4 atoms): 15 s on 4 vCPUs (AMD EPYC).", "r²SCAN+rVV10 single point (4 atoms, 120 k-points, spin-polarised): 7 s on 4 vCPUs (AMD EPYC).", "r²SCAN+rVV10 relaxation, 2 runs (4 atoms): 7 s (392 k-points, 2 steps) and 8 s (120 k-points, 6 steps) on 4 vCPUs (AMD EPYC).", "r²SCAN+rVV10 single point with band energies, 3 runs (4 atoms, 120 k-points): from 5 s (bands at 23 k-points) to 6 s (bands at 107 k-points) on 4 vCPUs (AMD EPYC), summing to 16 s.", "Together these used 3.5 vCPU-minutes."]}}